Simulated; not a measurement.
{"step": "Ir(MeCp)(cod)* → Ir(MeCp)* + cod*", "abbreviations": {"MeCp": "methylcyclopentadienyl, C6H7", "cod": "1,5-cyclooctadiene, C8H12"}, "face": "Ir(111)", "about": "Part of a network of reactions for the thermal atomic layer deposition of Ir on itself. The slab was cut from the crystal at rev-vdW-DF2's lattice (a = 3.859 Å), and is 11.1 Å thick, with its lowest 67% of atoms held. In rev-vdW-DF2's tests of this slab with Cl, CO and an adatom, a finer k-mesh than the energies' moved an energy of adsorption by up to 0.02 eV (1.0%), a wider cell (where the site was the same) by 0.05 eV (2.3%), and more held layers by 0.06 eV (2.9%), where the percentages are of those energies' mean size.", "method": "Plane-wave PAW DFT in our DFT code. rev-vdW-DF2 made the structures and vibrations, from starts that learned potentials proposed, and r²SCAN+rVV10, optB88-vdW and RPBE are single points on those structures. optB88-vdW is close kin to rev-vdW-DF2, so their agreement shows little, and RPBE has no dispersion, so it binds large fragments too weakly. A star marks what is adsorbed. Each fragment is alone in its cell on a clean face, where a film that grows is crowded and rough. Energies are electronic, with no zero-point energy unless they say so. The slab is Ir150, with its lowest 100 atoms held, in a cell of 1.61 nm² by 30 Å, with a dipole correction. Its k-mesh is 2×2 shifted for structures and 3×3 shifted for energies, which are extrapolated from a Gaussian smearing of 0.2 eV. Each energy had a search for lower electronic states. rev-vdW-DF2's also tested for a magnet, and the other methods have spin only where it found one. Wavenumbers are with the slab held still, so by the reduced mass the stretch of a bond to one of its atoms is too low, by up to about half where that atom is much the lighter. Reactants and products are each at their lowest found, and apart, from runs that aren't among those timed here. For a metal complex that any cycle doses, a whole silane, H2, O2, O3 and N2O, that is only among the forms in which it lands from the gas. Free molecules and solids were relaxed in rev-vdW-DF2 too, in cells and meshes of their own, and each method has one cutoff for them and the slab. Atoms count as bonded within 1.22 times the sum of their covalent radii plus 0.1 Å, and hollows of different stacking aren't told apart.", "search": "The learned potential PET-MAD began 64 scans, and refined the lowest, which it also tried at 24 other places. Another learned potential climbed from 32 copies of the lowest tops. DFT tried 3 of the lowest paths, and a lower one may exist. Moves between sites and conformers are taken to be faster than the step. One calculator jumped between all these structures, which is the likely cause of any warning on its trajectory's energy.", "known_errors": ["Against 15 barriers of small molecules on Ru, Rh, Ir and NiAl, derived from measurements (three are those of functionals that match molecular beams, one of them RPBE), the mean absolute error was 0.41 eV (46% of the mean size) in rev-vdW-DF2, 0.50 (55%) in r²SCAN+rVV10, 0.35 (39%) in optB88-vdW and 0.16 (18%) in RPBE. On average rev-vdW-DF2 put the 7 from the gas 0.56 eV (77%) too low, the 5 splittings on the surface 0.29 eV (31%) too low and the 3 recombinations 0.28 eV (22%) too high. In rev-vdW-DF2, 29 differences between them of over 0.2 eV (0.87 on average) were 58% off, and 86% had the right sign. So rev-vdW-DF2 missed our pass mark (0.2 eV and 25%, with differences under 50% off and 85% right in sign). RPBE met it. Trends between faces are barely tested. No measured case had a halogen, a precursor or a large ligand, or was on Mo or a silicide.", "In all 26 whole reactions that were checked against tabulated enthalpies (of metal halides, carbonyls and RuO₄), all four methods put the way from the gaseous precursor to the film too far uphill, by a mean 1.6 to 1.9 eV a molecule (47% to 57% of the mean size). Their spread doesn't show this error, and how it's shared among the steps is unknown.", "A random 162 steps were searched again on PET-MAD alone, about three times as hard and from another seed. In rev-vdW-DF2 its top was over 0.1 eV lower (about 14% of a typical barrier) in 24, and that much higher in 11. Only 10 of the lower ones were converged saddles that lead to the products, and those were at most 0.5 eV lower.", "As a test of the program alone, VASP made r²SCAN+rVV10 single points on the same structures for 1099 steps of smaller fragments without spin. Its barriers differed from our DFT code's by a mean 0.004 eV (0.6% of their mean size), and by at most 0.03."], "outcome": "The top is a saddle that was converged on DFT's forces, with a negative curvature along its mode. DFT relaxations from its two sides gave the structures before and after it. Those could stop at 0.05 eV/Å, so either may be a shelf and no true minimum. It's the highest point of a path of several stages, not all of which DFT followed. The reactants are still whole on both sides of this saddle, so it only changes how they're bound. A further search went on from there towards the products, and its top lies 1.06 eV lower in rev-vdW-DF2.", "top_above_the_reactants_eV": {"rev-vdW-DF2": 1.68, "r²SCAN+rVV10": 1.67, "optB88-vdW": 1.69, "RPBE": 2.18, "range": "0.51 eV, 28% of their mean size (0.02 eV without RPBE)"}, "top_above_the_free_molecule_eV": {"rev-vdW-DF2": 0.39, "r²SCAN+rVV10": 0.03, "optB88-vdW": 0.32, "RPBE": 2.62, "range": "2.59 eV, 308% of their mean size (0.36 eV without RPBE)", "signs": "too near zero to tell"}, "reaction_energy_eV": {"rev-vdW-DF2": -2.14, "r²SCAN+rVV10": -2.48, "optB88-vdW": -2.05, "RPBE": -1.24, "range": "1.24 eV, 63% of their mean size (0.43 eV without RPBE)", "signs": "agree"}, "rates": {"about": "By transition-state theory, at kT/h over the highest in free energy of the top and the two sides, with no tunnelling, diffusion or count of equivalent paths. Where two fragments meet, a constant is per site, and is to be multiplied by both coverages. The adsorbate's atoms vibrate harmonically on a rigid slab, with imaginary modes and those under 50 cm⁻¹ raised to that, which understates the entropy of what is loosely bound.", "°C": [200, 300, 400], "forward": {"rev-vdW-DF2_zero_point_change_to_the_top_eV": -0.1, "rev-vdW-DF2_prefactor_over_the_top_at_300_°C_per_s": "1.8e+13", "log10_rate_constant_per_s": {"rev-vdW-DF2": [-3.6, -0.6, 1.5], "r²SCAN+rVV10": [-3.5, -0.5, 1.6], "optB88-vdW": [-3.7, -0.7, 1.5], "RPBE": [-9.0, -5.0, -2.2], "range": [5.5, 4.5, 3.8], "range_without_RPBE": [0.2, 0.2, 0.1]}}, "backward": {"rev-vdW-DF2_zero_point_change_to_the_top_eV": -0.13, "rev-vdW-DF2_prefactor_over_the_top_at_300_°C_per_s": "1.1e+13", "log10_rate_constant_per_s": {"rev-vdW-DF2": [-26.3, -19.4, -14.5], "r²SCAN+rVV10": [-29.9, -22.3, -17.0], "optB88-vdW": [-25.4, -18.6, -13.9], "RPBE": [-22.1, -15.9, -11.6], "range": [7.8, 6.4, 5.4], "range_without_RPBE": [4.5, 3.7, 3.1]}}, "from_the_gas": {"about": "Of an ideal gas that is trapped at every collision, and then either leaves or takes this step, on 15 sites a nm².", "collisions_per_site_and_s_at_10_Pa": [4100.0, 3800.0, 3500.0], "log10_chance_per_collision": {"rev-vdW-DF2": [-7.7, -7.1, -6.7], "r²SCAN+rVV10": [-3.9, -4.0, -4.0], "optB88-vdW": [-7.0, -6.5, -6.2], "RPBE": [-31.5, -26.8, -23.4], "range": [27.6, 22.8, 19.4], "range_without_RPBE": [3.8, 3.1, 2.7]}}}, "in_rev-vdW-DF2": {"apart": {"Ir(MeCp)(cod)*": "C to 1 Ir", "Ir(MeCp)*": "Ir to 3 Ir", "cod*": "C to 1 Ir (×4)"}, "along_the_path": {"before": {"eV_against_the_top_on_the_structures_mesh": -1.55, "parting_Ir1–C17_Å": 2.1, "bonded": "C to 1 Ir"}, "top": {"eV_against_the_top_on_the_structures_mesh": 0.0, "parting_Ir1–C17_Å": 2.31, "bonded": "C to 1 Ir (×2)"}, "after": {"eV_against_the_top_on_the_structures_mesh": -1.2, "parting_Ir1–C17_Å": 2.29, "bonded": "Ir to 1 Ir; C to 1 Ir (×2)"}}, "at_the_top": {"bonds_to_the_slab_Å": {"C15–Ir(s)": [2.14], "C17–Ir(s)": [2.19]}, "own_bonds_Å": {"Ir1–C6": 2.21, "C2–C6": 1.49, "Ir1–C7": 2.19, "C6–C7": 1.44, "Ir1–C9": 2.21, "C7–C9": 1.44, "Ir1–C11": 2.21, "C9–C11": 1.43, "Ir1–C13": 2.22, "C6–C13": 1.43, "C11–C13": 1.45, "Ir1–C15": 2.4, "Ir1–H16": 1.86, "C15–H16": 1.22, "Ir1–C17": 2.31, "C15–C17": 1.5, "Ir1–H18": 1.86, "C17–H18": 1.21, "C17–C19": 1.53, "C19–C22": 1.55, "C22–C25": 1.49, "C25–C27": 1.36, "C27–C29": 1.5, "C15–C32": 1.53, "C29–C32": 1.53}, "bader_charge_e": 0.5, "bader_charges_e": {"Ir1": 0.46, "C2": 0.04, "C6": -0.06, "C7": -0.08, "C9": -0.06, "C11": -0.09, "C13": -0.08, "C15": -0.16, "C17": -0.23, "C19": 0.05, "C22": 0.05, "C25": -0.04, "C27": -0.05, "C29": 0.04, "C32": 0.04}, "work_function_eV": {"clean": 5.75, "with_it": 3.67}, "d_band_centre_of_the_bonded_atoms_when_clean_eV": -2.13, "largest_move_of_a_slab_atom_Å": 0.11, "wavenumbers_cm-1": "167i 31 36 45 58 74 81 91 132 150 155 170 174 185 225 258 275 295 317 324 328 362 386 417 469 519 529 575 597 607 662 681 715 752 784 799 814 820 830 840 853 864 877 892 905 951 961 973 981 990 995 1014 1016 1043 1044 1074 1116 1145 1169 1190 1200 1205 1209 1214 1244 1274 1287 1301 1315 1320 1336 1350 1360 1372 1383 1396 1414 1422 1427 1435 1455 1461 1580 1929 1988 2863 2907 2923 2936 2950 2954 2958 2974 2981 2989 3003 3018 3040 3060 3094 3121 3145", "structure_Å": "Ir1 0.00 0.00 3.37; C2 0.25 -3.17 4.29; H3 1.14 -3.04 4.93; H4 0.58 -3.46 3.28; H5 -0.33 -4.02 4.69; C6 -0.59 -1.94 4.25; C7 -1.49 -1.58 3.18; H8 -1.66 -2.17 2.27; C9 -2.17 -0.36 3.52; H10 -2.89 0.15 2.88; C11 -1.68 0.06 4.79; H12 -1.99 0.95 5.33; C13 -0.73 -0.93 5.25; H14 -0.18 -0.90 6.19; C15 1.24 1.67 2.16; H16 0.05 1.55 2.35; C17 1.96 0.34 2.21; H18 1.23 -0.62 2.12; C19 3.23 0.04 3.00; H20 4.11 0.32 2.40; H21 3.28 -1.06 3.10; C22 3.38 0.68 4.41; H23 4.17 0.12 4.93; H24 3.76 1.71 4.30; C25 2.13 0.67 5.21; H26 1.99 -0.18 5.88; C27 1.17 1.63 5.19; H28 0.36 1.55 5.92; C29 1.22 2.93 4.42; H30 1.81 3.67 4.99; H31 0.19 3.33 4.38; C32 1.76 2.85 2.99; H33 2.86 2.84 2.95; H34 1.46 3.78 2.48; Ir(s) 0.87 2.13 0.11; Ir(s) 2.22 -0.22 0.11"}}, "notes": ["Ir(MeCp)(cod)* is taken as it lands from the gas, with no full bond from its Ir to the slab. A form with one may be much lower, and may be the one in which it lands on another face.", "Whatever has over nine atoms other than H is in a wider cell than the rest. Each energy is taken against its own cell's clean slab.", "In RPBE the reactant lies above the free molecule at this structure, so that method's rates here mean little."], "run_times": ["a search for a fragment's poses with the learned potential PET-MAD (184 atoms): 1,918 s on 16 vCPUs (AMD EPYC).", "a search for a step's saddles with the learned potential PET-MAD, 2 runs (184 atoms): 4,916 to 13,640 s each on 16 vCPUs (AMD EPYC).", "rev-vdW-DF2 search for a saddle and its ends in our DFT code, with the learned potential PET-MAD choosing the steps, 2 runs (184 atoms): 4,615 to 10,596 s each on 16 vCPUs (AMD EPYC).", "rev-vdW-DF2 relaxation of a slab in our DFT code (150 atoms): 177 s on 16 vCPUs (AMD EPYC).", "a run of our DFT code that needed more memory, 2 runs (150 to 184 atoms): 245 to 260 s each on 16 vCPUs (AMD EPYC).", "rev-vdW-DF2 single point on a slab in our DFT code, with a search for lower electronic states, 2 runs (150 to 184 atoms): 882 to 962 s each on 32 vCPUs (AMD EPYC).", "r²SCAN+rVV10 single point on a slab in our DFT code, with a search for lower electronic states, 2 runs (150 to 184 atoms): 475 to 763 s each on 16 vCPUs (AMD EPYC).", "optB88-vdW single point on a slab in our DFT code, with a search for lower electronic states, 2 runs (150 to 184 atoms): 189 to 249 s each on 16 vCPUs (AMD EPYC).", "RPBE single point on a slab in our DFT code, with a search for lower electronic states, 2 runs (150 to 184 atoms): 123 to 232 s each on 16 vCPUs (AMD EPYC).", "rev-vdW-DF2 single point on a slab in our DFT code, with a search for lower electronic states (150 atoms): 111 s on 16 vCPUs (AMD EPYC).", "searches for saddles and their ends with a learned potential, and not DFT (184 atoms): 32 s on one shared H100.", "rev-vdW-DF2 force constants of an adsorbate by finite differences in our DFT code, 6 runs (184 atoms): 1,631 to 4,925 s each on 16 vCPUs (AMD EPYC, Intel Xeon)."]}